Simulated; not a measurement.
{"formula": "AgNpO4", "space_group": "P2_1/c", "property": "Bader charges", "method": {"name": "r²SCAN, with Bader's analysis of the density", "program": "our DFT code", "known_error": "In our tests on over 100 crystals, our DFT code's and VASP's mean charges of an element differed by 0.01 e in the median, and by about 0.3 e at most, in perchlorates, where our DFT code's match a calculation with all the electrons."}, "notes": ["Sites are numbered by element in the order of the structure's list, and are given only where an element's atoms differ by 0.05 e or more.", "A Bader charge is not an oxidation state: in a salt it's usually smaller, and in an alloy it also counts how the atoms share the space.", "Our own script averages the atoms' charges, and gives any maximum of the density on a bond between two like atoms of a non-metal or metalloid to those atoms.", "The values leave out spin–orbit coupling.", "The remaining notes are on the crystal's structure and ground state.", "Where empty 5f levels set the gap, that in r²SCAN can be far narrower than a hybrid functional's, and we haven't tested it against measurement.", "With spin–orbit coupling a gap in r²SCAN is usually too narrow, so it needn't be nearer the real one than the gap without."], "values": {"mean_charges_e": {"Ag": 0.85, "Np": 2.94, "O": -0.95}, "charges_of_unlike_sites_e": {"O1": -0.89, "O2": -1.01}, "mean_basin_volumes_Å3": {"Ag": 18.8, "Np": 13.8, "O": 14.3}}, "structure": {"cell": {"a": 5.855, "b": 5.349, "c": 6.024, "beta": 108.16}, "sites": [["Ag", "2a", 0, 0, 0], ["Np", "2d", 0.5, 0, 0.5], ["O", "4e", 0.209, 0.1603, 0.4342], ["O", "4e", 0.3695, 0.6977, 0.7081]], "relaxed_in": "r²SCAN", "starting_structure": "a calculated one from the Alexandria database"}, "ground_state": {"method": "r²SCAN", "program": "our DFT code", "energy_above_hull_meV_per_atom": 29, "magnetic_order": "none"}, "run_times": {"this_property": ["Our DFT code, r²SCAN single point with Bader charges (12 atoms, 252 k-points): 1.7 min on 4 vCPUs (Intel Xeon)."]}}